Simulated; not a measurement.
{"formula": "Cs6SI2Cl2", "space_group": "C2/m", "property": "effective masses", "method": {"name": "r²SCAN+rVV10 without spin–orbit coupling or phonons, as the bare bands' conductivity masses, averaged over each edge's carriers at 300 K", "program": "The DFT code and BoltzTraP2 26.3.1", "known_error": "We have no test on bands as narrow as its holes', whose masses depend strongly on the functional, and whose real carriers often hop as small polarons, while in our tests the electrons' masses of 12 semiconductors were 8% off HSE06's."}, "notes": ["A carrier's mass is the harmonic mean over directions.", "The distance to the next band is the least at one k-point, among the states within 0.1 eV of the edge.", "A density-of-states mass gives the effective density of states at 300 K, and can lie under the conductivity mass where a band isn't parabolic.", "Values are capped at 50 mₑ. A heavier mass is only rough, and the interpolation's noise can make it far too light.", "Coordinates of k are in the reciprocal axes of the conventional cell.", "The remaining notes are on the crystal's structure and ground state.", "The gap in r²SCAN+rVV10 is typically 20 to 30% too narrow, by our tests."], "structure": {"cell": {"a": 8.75, "b": 15.025, "c": 9.286, "beta": 108.08}, "sites": [["Cs", "4i", 0.2418, 0, 0.7871], ["Cs", "8j", 0.2247, 0.1667, 0.2045], ["S", "2a", 0, 0, 0], ["I", "4h", 0, 0.1733, 0.5], ["Cl", "4g", 0, 0.3384, 0]], "relaxed_in": "r²SCAN+rVV10", "starting_structure": "a calculated one from the Alexandria database"}, "values": {"electron_mass_mₑ": 0.54, "electron_masses_by_direction_mₑ": {"at 18° from a": 0.51, "along b": 0.53, "at 18° from the normal to the ab plane": 0.57}, "electron_density_of_states_mass_mₑ": 0.52, "effective_density_of_conduction_states_at_300_K_per_cm3": 9.4e+18, "conduction_bottom_at": "Γ", "distance_to_the_next_conduction_band_eV": 1.47, "hole_mass_mₑ": "over 50", "hole_masses_by_direction_mₑ": {"at 19° from the normal to the ab plane": "over 50", "along b": "over 50", "at 19° from a": "over 50"}, "hole_density_of_states_mass_mₑ": 32, "effective_density_of_valence_states_at_300_K_per_cm3": 4.6e+21, "valence_top_at": "zone-boundary point k = (0.5, 0.5, 0)", "distance_to_the_next_valence_band_eV": 0.0}, "ground_state": {"method": "r²SCAN+rVV10", "program": "dft", "energy_above_hull_meV_per_atom": 81, "magnetic_order": "none"}, "notes_on_the_results": {"notes": ["The valence band comes within 0.02 eV of its top at Γ too.", "Holes, whose edge lies at the zone-boundary point k = (0.5, 0.5, 0): 61 mₑ at 19° from the normal to the ab plane, 110 along b and 290 at 19° from a, with a harmonic mean of 100. Their band comes within 0.02 eV of that edge at Γ, where the gap counts as direct. Their density-of-states mass, with all bands and valleys, is 32.3 mₑ. At the edge's own wavevector, the next band lies 0.03 eV lower. Among the states within 0.1 eV of the edge, that vertical distance falls to zero.", "The interpolation failed our checks on a uniform k-mesh of 100 points, so these masses are from one of 720, with any finer points near the band edges."]}, "run_times": {"this_property": ["r²SCAN+rVV10 single point with band energies, 15 runs (11 atoms, 3×3×3 k-mesh): from 8 s (bands at 84 k-points) to 2.5 min (bands at 921 k-points) on 16 vCPUs, summing to 11 min.", "r²SCAN+rVV10 single point with band energies, 3 runs (11 atoms, 3×3×3 k-mesh, bands at 1 k-point): 18 s each on 4 vCPUs (Intel Xeon), summing to 54 s.", "BoltzTraP2, band interpolation and Boltzmann transport, 2 runs (11 atoms, 4 bands): 3 s (209 irreducible k-points) and 5 s (595 irreducible k-points) on 4 vCPUs (Intel Xeon).", "BoltzTraP2, band interpolation and Boltzmann transport (11 atoms, 4 bands, 1,893 irreducible k-points): 22 s on 32 vCPUs (AMD EPYC).", "Together these used 3.3 vCPU-hours."]}}